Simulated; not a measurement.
{"formula": "SrMoO3", "space_group": "C2/m", "property": "core-level shift in X-ray photoemission", "of": {"line": "Mo 3d", "reference": "molybdenum, in space group 229"}, "method": {"name": "r²SCAN without a U or spin–orbit coupling, with a core electron lifted to the Fermi level on one atom in a supercell of 40 atoms, and the valence electrons relaxed (ΔSCF). Our own script subtracts the reference crystal's result", "program": "VASP 6.6.1", "known_error": "Our only tests on magnets were ten lines of Fe, Co, Ni, NiO, Co₃Sn₂S₂, CuBi₂O₄ and VN (to which r²SCAN gives moments), of which divalent Cu's lay 1.5 eV below the measured one, and the others from 0.7 below to 0.4 above, while in ionic oxides without moments most lines were about 1 eV too high."}, "notes": ["A positive shift is a higher binding energy than the reference's. The initial-state part is from the level's depth in the ground state, and the screening part is positive where the hole is screened less well than in the reference. Satellites, vibrations and surfaces are left out.", "The level's depth is from the crystal's own cell, and the screening part from two runs of the supercell with the same settings, with the hole and without. There the hole's atom is a species of its own, and the others may have softer PAW files.", "The reference was calculated at its measured structure.", "The remaining notes are on the crystal's structure and ground state.", "The gap in r²SCAN+U may be too narrow, but a U on Mo or W can also open a gap in a crystal that is really a metal.", "r²SCAN+U can choose the wrong magnetic order, or give one to a crystal that really has none.", "With a U, an order of the d orbitals can distort a crystal far more than it really does."], "caution": "Some of these results are doubtful; see the notes after them.", "structure": {"cell": {"a": 7.874, "b": 8.086, "c": 5.596, "beta": 133.94}, "sites": [["Sr", "4i", 0.2489, 0, 0.4986], ["Mo", "4e", 0.25, 0.25, 0], ["O", "4g", 0, 0.2223, 0], ["O", "4h", 0, 0.2142, 0.5], ["O", "4i", 0.3062, 0, 0.0582]], "relaxed_in": "r²SCAN+U (U = 2.7 eV on Mo)", "starting_structure": "a calculated one from the Materials Project"}, "values": {"binding_energy_shift_eV": null, "counted_from": "the Fermi level", "reference_counted_from": "the Fermi level"}, "ground_state": {"method": "r²SCAN+U", "program": "our DFT code", "energy_above_hull_meV_per_atom": 9, "magnetic_order": "antiferromagnetic"}, "notes_on_the_results": {"notes": ["Without any hole, VASP's electrons ended with no gap, and so not in the crystal's own state. These numbers are that other state's, and aren't counted as this crystal's values.", "These are the figures that aren't counted. Mo: 228.98 eV, which is 1.08 higher than in molybdenum: +1.36 from the level's depth in the ground state, and −0.27 from the screening of the hole.", "The spins were started in the crystal's antiferromagnetic order, but without its U. The reference, molybdenum, is calculated with no moments allowed, so any shift includes what the moments themselves do. The calculated moment on Mo, if it is real, would split the line into a multiplet. That is left out, since the level is averaged over both spins, so a spectrum's tallest peak may lie elsewhere. The hole changes its atom's valence moment from 0.9 to 1.3 μB. A real line then has satellites, and this is the energy of its best screened part.", "Its ground state has a gap, but any that it has in VASP's r²SCAN is too narrow to be told from none on this mesh, so it is treated as a metal.", "The remaining notes are on the crystal's structure and ground state.", "The crystal's relaxation began in space group Imma with 10 atoms in the primitive cell, and didn't keep that symmetry.", "The crystal lies 9 meV per atom above another structure of this formula, one from the Materials Project in space group P-1.", "Against the structure on which the magnetic orders were first compared, the lowest one's relaxation strains the crystal by up to 1.3% and shifts atoms by up to 0.09 Å."]}, "run_times": {"this_property": ["VASP, r²SCAN ground state with its core levels, 2 runs: 26 s (1 atom, 24×24×24 k-mesh) and 9.8 min (20 atoms, 150 k-points, spin-polarised) on 16 vCPUs (AMD EPYC).", "VASP, r²SCAN ΔSCF core-level binding energy from a ground state and a core-hole run, 2 runs: 4.3 min (27 atoms, 4×4×4 k-mesh) and 27 min (40 atoms, 48 k-points, spin-polarised) on 16 vCPUs (AMD EPYC).", "Together these used 11 vCPU-hours.", "Its runs, timed or not, include those on its reference."]}}